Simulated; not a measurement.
{"formula": "PbMn4S8", "space_group": "R-3m", "property": "magnetic ground state among collinear orders", "method": {"name": "r²SCAN", "program": "dft", "known_error": "On metals of V to Ni other than oxides and halides in our tests, it told rightly whether a magnet has a net moment or is an antiferromagnet in 82 of 96, made strong magnets' net moments 14% too large on average, and gave moments to 13 of 22 that have no magnetic order. Its competing phases and elements may have used any of our builds. Put on one zero, their energies agreed within 0.13 meV per atom in nine of ten, but about one magnetic run in fifty ended in another state."}, "notes": ["The moments are spins alone, and a site's is that within a sphere whose radius is about 0.4 of its atom's shortest bond.", "A label such as Mn1 counts that element's sites, in the structure's order.", "The values with spin–orbit coupling rest on a further run, with no atom moved and the spins started along c. All the others leave it out.", "The polarisation is averaged over about 0.1 eV.", "Without a U, r²SCAN can turn an insulating sulfide or selenide with moments into a metal, as r²SCAN did GaV₄S₈ in our tests, though most such metals had no gap in HSE06 either.", "r²SCAN can give a metal moments that are too large, or that the real one lacks, and can choose the wrong order."], "caution": "Some of these results are doubtful; see the notes after them.", "structure": {"cell": {"a": 6.937, "c": 20.753}, "sites": [["Pb", "3a", 0, 0, 0], ["Mn", "3b", 0, 0, 0.5], ["Mn", "9d", 0.5, 0, 0.5], ["S", "6c", 0, 0, 0.2281], ["S", "18h", 0.1655, 0.8345, 0.1024]], "relaxed_in": "r²SCAN", "starting_structure": "a calculated one from the Alexandria database"}, "values": {"magnetic_order": "ferromagnetic", "kind_of_order_is_decided_in_this_method": true, "net_moment_μB_per_formula_unit": 14.0, "magnetisation_T": 0.57, "site_moments_μB": {"Pb": 0.07, "Mn1": 3.78, "Mn2": 3.33, "S1": -0.14, "S2": -0.09}, "spin_polarisation_at_fermi_level_percent": 100, "whole_band_gap_of_the_insulating_spin_eV": 1.23, "with_spin_orbit": {"sizes_of_spin_moments_μB": {"Mn": {"from": 3.33, "to": 3.77}}, "net_spin_moment_μB_per_formula_unit": 13.97}, "without_it_on_the_same_k_points": {"sizes_of_spin_moments_μB": {"Mn": {"from": 3.33, "to": 3.78}}, "net_spin_moment_μB_per_formula_unit": 14.0}, "list_of_orders": [{"order": "parallel spins", "energy_meV_per_magnetic_atom": 0}, {"order": "spins opposed in none of the Mn1–Mn2 pairs at 3.47 Å, none of the Mn2–Mn2 pairs at 3.47 Å and half of the Mn1–Mn2 pairs at 7.20 Å", "energy_meV_per_magnetic_atom": 16.6}, {"order": "spins opposed in 1/3 of the Mn1–Mn2 pairs at 3.47 Å, 2/3 of the Mn2–Mn2 pairs at 3.47 Å and 1/3 of the Mn1–Mn2 pairs at 7.20 Å", "energy_meV_per_magnetic_atom": 19.3}, {"order": "spins opposed in all of the Mn1–Mn2 pairs at 3.47 Å, none of the Mn2–Mn2 pairs at 3.47 Å and all of the Mn1–Mn2 pairs at 7.20 Å", "energy_meV_per_magnetic_atom": 32}]}, "ground_state": {"method": "r²SCAN", "program": "dft", "energy_above_hull_meV_per_atom": 41}, "notes_on_the_results": {"notes": ["By their coarse meshes of k-points, the list's energies can be several meV off.", "This is the lowest state found from 11 collinear starts. The list's distances and energies, per Mn, are from rougher runs with fewer k-points, on the structure relaxed from parallel spins. With the two compared states relaxed and with the full k-points, the best other state of short period (spins opposed in 2/3 of the Mn1–Mn2 pairs at 3.47 Å, 2/3 of Mn2–Mn2 at 3.47 Å and 2/3 of Mn1–Mn2 at 7.20 Å) lies 19.8 meV per Mn higher. An order that turns over less often, as with two layers up and two down, or unevenly, as with one spin in four, lies closer to parallel spins, at +13.7 meV per Mn with the full k-points, but isn't counted as the best other state. At least one more order whose period is longer than the shortest in its direction lies closer too, and isn't counted either. The list leaves out further states, from +28 up.", "The Mn ions lie on a symmetry axis and, by a rough count from the net moment, may have their d level partly filled, and no run started from a Jahn–Teller distortion that alternates from ion to ion. So r²SCAN could have missed a gap that needs such a distortion, or an order of the orbitals or charges.", "It is a half-metal, with its gap in the minority spin."]}}